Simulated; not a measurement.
{"material": "amorphous Zn₈₀Sn₁₂Hf₈ oxide", "nominal_atomic_percent": {"Hf": 3.64, "O": 54.55, "Sn": 5.45, "Zn": 36.36}, "how_its_cells_were_made": "The learned potential PET-MAD-S 1.6 cooled 6 melts of about 99 atoms (starting temperature 2300 to 2900 K) at 51 to 63 K/ps, with its pressure corrected to DFT's, to 45% of their starting temperature, and then to 300 K in a few ps. VASP, in r²SCAN+rVV10 without spin, then relaxed each glass's atoms and volume at 0 K. Springs kept the hot anions from pairing. So fast a quench leaves more disorder than a real glass has, and the composition may really crystallise or unmix.", "cells": 6, "density": {"method": "The volume that VASP's r²SCAN+rVV10 gave after the learned potential's quench.", "known_error": "It was 4% from the measured density (root mean square) in 45 oxide glasses and dense films.", "g_per_cm3": 6.23}, "thermal_conductivity": {"method": "Calculated by the harmonic theory of Allen and Feldman, in r²SCAN+rVV10 without spin, by our plane-wave PAW DFT code. That relaxed each cell's atoms again at its volume, to 0.003 eV/Å, and found its force constants by perturbation theory, at 500 eV and Γ. They were interpolated to 4×4×4 wavevectors, with the long-ranged forces of the Born charges. A mode's diffusivity sums its couplings to the others by the heat flux, and we gave that sum's delta function a Gaussian's standard deviation of 0.94 to 0.98 meV, which is four spacings of the lower half of the modes. The modes have Bose–Einstein statistics, and the structure is frozen at every temperature. Anharmonicity, the long free paths of sound waves, any electrons' heat and a film's interfaces are left out.", "known_error": "It usually reads low, and it failed its check on films. For about 55 bulk oxide glasses at room temperature, it gave a median 0.8 of the measured value, and 0.65 to 1.1 for eight in ten. About a quarter of those were measured as diffusivities, which we multiplied by our own heat capacities. For 19 oxide and nitride films the median was 0.8 too, but that range was 0.5 to 1.6, and it predicted the changes between one laboratory's films no better than assuming none. In–Zn and In–Ga–Zn oxides read 0.45 to 0.75, and no oxide of Hf or Zr could be checked. Other temperatures are nearly unchecked, and the cold values can be much lower still, as Si₃N₄'s was at 100 K.", "numerical_tests": "In tests on three to fourteen oxide cells each, other k-points, a higher cutoff or HSE06 moved the value at 300 K by under 2%. Twice the atoms moved Al₂O₃'s by 2%, and SiO₂'s by −1 ± 8%. VASP's force constants, with our own sum, agreed within 3% in two cells.", "cautions": ["Some of these results are doubtful; see the notes after them."], "at_300_k_w_per_m_k": 0.785, "its_standard_error_over_the_cells": 0.01, "by_cell_at_300_k_w_per_m_k": {"1": 0.816, "2": 0.817, "3": 0.771, "4": 0.753, "5": 0.756, "6": 0.797}, "thermal_diffusivity_at_300_k_mm2_per_s": 0.289, "by_temperature_w_per_m_k": {"100 K": 0.46, "150 K": 0.592, "200 K": 0.682, "250 K": 0.743, "300 K": 0.785, "400 K": 0.836, "500 K": 0.863, "600 K": 0.879}, "notes_on_the_results": {"cautions": ["In cell 2, the Bragg reflections are near or over our limit for a glass, so there may be some crystalline order.", "In cell 2, some interpolated modes away from Γ are imaginary, and are left out.", "In cell 2, halving or doubling the Gaussian changes the value at 100 K by 11%."]}}, "minimum_thermal_conductivity": {"method": "Cahill and Pohl's formula, for comparison, with the speeds of sound from Voigt's averages of VASP's r²SCAN+rVV10 elastic constants. For those a learned potential proposed how the ions follow a strain.", "known_error": "For about 75 oxides and nitrides, the value at 300 K was a median 1.0 times the measured one, and 0.7 to 1.6 for eight in ten. Such cells' Young's moduli average about a fifth under the measured ones, so the speeds are probably a tenth low.", "longitudinal_and_transverse_speeds_km_per_s": [5.1, 2.46], "at_300_k_w_per_m_k": 0.94, "at_high_temperature_w_per_m_k": 1.1}, "thermodynamics": {"method": "Our harmonic sums over the same r²SCAN+rVV10 modes of our DFT code, at constant volume.", "known_error": "They weren't checked against measurements. They leave out anharmonicity, expansion, the glass transition and the configurational entropy.", "heat_capacity_j_per_g_k": {"100 K": 0.204, "150 K": 0.29, "200 K": 0.355, "250 K": 0.402, "300 K": 0.436, "400 K": 0.477, "500 K": 0.5, "600 K": 0.514}, "vibrational_entropy_at_300_k_j_per_k_and_mole_of_atoms": 22.8, "zero_point_energy_mev_per_atom": 60.0}, "vibrations": {"method": "Our sums over the same harmonic r²SCAN+rVV10 modes and Allen–Feldman diffusivities of our DFT code, with the cells pooled. A participation ratio is 1 where all atoms share a mode's energy equally.", "known_error": "They weren't checked against measurements. In four cells of various glasses, VASP's wavenumbers agreed within about 5 cm⁻¹ (root mean square). So small a cell describes the lowest band poorly, and overstates a localised mode's participation ratio.", "columns": ["per cent of the modes", "their mean diffusivity in mm²/s", "per cent of the conductivity at 300 K", "their mean participation ratio at Γ", "per cent of the infrared intensity at Γ, by the Born charges of every cell"], "by_wavenumber_per_cm": {"0 to 50": [1.9, 0.843, 6.8, 0.17, 0.3], "50 to 100": [10.7, 0.405, 18.6, 0.3, 1.1], "100 to 150": [14.0, 0.365, 21.6, 0.34, 2.0], "150 to 200": [9.4, 0.355, 13.7, 0.38, 3.0], "200 to 250": [8.4, 0.282, 9.4, 0.37, 4.2], "250 to 300": [6.9, 0.165, 4.3, 0.32, 6.7], "300 to 350": [5.7, 0.159, 3.2, 0.23, 14.2], "350 to 400": [6.1, 0.192, 3.9, 0.23, 19.5], "400 to 450": [6.9, 0.217, 4.6, 0.25, 16.6], "450 to 500": [6.8, 0.224, 4.4, 0.26, 12.7], "500 to 550": [6.8, 0.226, 4.0, 0.24, 7.0], "550 to 600": [6.3, 0.2, 3.0, 0.21, 4.9], "600 to 650": [5.0, 0.158, 1.7, 0.17, 3.6], "650 to 700": [2.8, 0.093, 0.5, 0.08, 2.1], "700 to 750": [1.6, 0.044, 0.1, 0.05, 1.5], "750 to 800": [0.6, 0.019, 0.0, 0.03, 0.6], "850 to 900": [0.1, 0.022, 0.0, 0.01, 0.2]}}, "dielectric_response": {"method": "Perturbation theory in r²SCAN+rVV10 by our DFT code, on a shifted 2×2×2 mesh, with the ions' part from the harmonic modes at Γ. One soft mode can dominate that part in a cell, so these are medians over every cell.", "known_error": "These weren't themselves checked against measurements. In 356 oxide cells both constants were a median 2% above those of a method in VASP, whose static constant erred by about 25% against measured oxides. That one was 1.6 to 1.8 times too high for five of nine films with much La or Zr, and only 0.4 to 0.6 of the four highest measured constants, those of Nb₂O₅, SrTa₂O₆, LaLuO₃ and a bismuth borate.", "electronic_dielectric_constant": 4.22, "static_dielectric_constant": 14.9, "mean_born_charges_e": {"Hf": 4.8, "O": -2.13, "Sn": 3.92, "Zn": 2.12}}, "run_times": ["r²SCAN+rVV10 relaxation, perturbation theory with a field and Allen–Feldman sums in our DFT code, 6 runs (99 atoms): 569 to 702 s each on 16 vCPUs (AMD EPYC)."]}